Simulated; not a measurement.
{"formula": "BaDy2O4", "space_group": "Pnma", "property": "effective masses", "method": {"name": "r²SCAN without spin–orbit coupling or phonons, as the bare bands' conductivity masses, averaged over each edge's carriers at 300 K", "program": "Our DFT code and BoltzTraP2 26.3.1"}, "notes": ["A carrier's mass is the harmonic mean over directions.", "The distance to the next band is the least at one k-point, among the states within 0.1 eV of the edge.", "Real 4f levels, which are left out, can lie within the gap, and then take the place of a band edge.", "The remaining notes are on the crystal's structure and ground state.", "Dy is calculated as trivalent, with its 4f electrons held in the core, so their moment and levels are left out. Its PAW file is pslibrary's, regenerated with an added f projector that was set by agreement with VASP.", "The gap in r²SCAN is usually too narrow, but the 4f levels that are left out, above all Pr's and Tb's, can really lie inside a wide gap, and make the real one narrower still."], "caution": "Some of these results are doubtful; see the notes after them.", "structure": {"cell": {"a": 10.405, "b": 3.453, "c": 12.108}, "sites": [["Ba", "4c", 0.2471, 0.25, 0.149], ["Dy", "4c", 0.0742, 0.25, 0.389], ["Dy", "4c", 0.0777, 0.25, 0.8908], ["O", "4c", 0.0704, 0.25, 0.5744], ["O", "4c", 0.2902, 0.25, 0.8408], ["O", "4c", 0.3841, 0.25, 0.5181], ["O", "4c", 0.4817, 0.25, 0.2828]], "relaxed_in": "r²SCAN", "starting_structure": "a calculated one from the Materials Project"}, "values": {"electron_mass_mₑ": 0.64, "electron_masses_by_direction_mₑ": {"along b": 0.38, "along c": 0.87, "along a": 1.1}, "electron_density_of_states_mass_mₑ": 0.71, "effective_density_of_conduction_states_at_300_K_per_cm3": 1.5e+19, "conduction_bottom_at": "Γ", "distance_to_the_next_conduction_band_eV": 0.42, "hole_mass_mₑ": 3.0, "hole_masses_by_direction_mₑ": {"along c": 2.3, "along b": 2.6, "along a": 5.8}, "hole_density_of_states_mass_mₑ": 3.2, "effective_density_of_valence_states_at_300_K_per_cm3": 1.4e+20, "valence_top_at": "Γ", "distance_to_the_next_valence_band_eV": 0.0}, "ground_state": {"method": "r²SCAN", "program": "our DFT code", "energy_above_hull_meV_per_atom": 0, "magnetic_order_without_4f_moments": "none"}, "notes_on_the_results": {"notes": ["The remaining notes are on the crystal's structure and ground state.", "Learned potentials relaxed some other structures of this formula and put them higher, and DFT didn't calculate them, so one may still be lower."], "on_the_method": {"known_error": "We have no test on bands as narrow as its holes', whose masses depend strongly on the functional, and whose real carriers often hop as small polarons."}}, "run_times": {"this_property": ["Our DFT code, r²SCAN single point with band energies, 6 runs (28 atoms, 24 k-points): from 12 s (bands at 34 k-points) to 66 s (bands at 320 k-points) on 16 vCPUs (AMD EPYC), summing to 3.4 min.", "BoltzTraP2, band interpolation and Boltzmann transport (28 atoms, 12 bands, 422 irreducible k-points): 12 s on 4 vCPUs (AMD EPYC).", "Together these used 55 vCPU-minutes."]}}